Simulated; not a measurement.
{"reaction": "Zr(MeCp)2Me(OMe) + H2O → Zr(MeCp)2(OH)(OMe) + CH4", "what": "Exchange of Me in methoxo(methyl)bis(methylcyclopentadienyl)zirconium with H2O, in the gas", "ligands": {"MeCp": "methylcyclopentadienyl", "Me": "methyl", "OMe": "methoxo", "OH": "hydroxo"}, "about": "Each species is calculated as one uncharged molecule in vacuum, in its lowest form found, whatever its form in a real solid, liquid or vapour. Molecules are chosen to fill series, and some have never been made.", "series": ["Exchange of Me in Zr(MeCp)2Me(OMe) with a co-reactant, in the gas"], "method": {"program": "The DFT code, in Gaussian basis sets, with all electrons and scalar relativity (X2C).", "structures": "Shapes, conformers and spins were searched with the learned potential OrbMol-v2. The lowest few of each spin were then relaxed in PBE0-D3(BJ), which also gave the harmonic vibrations. That used x2c-TZVPPall on C and H, and the energies' basis on other atoms.", "energies": "Single points on those structures, each with a search for lower electronic states, in x2c-TZVPPall (quadruple zeta from K on) with added diffuse functions, and with no counterpoise correction. Open shells are unrestricted, and so is a singlet where that lowers it. Each species has the spin that is lowest in ωB97M-V, which is the main method. ωB97M(2) is a double hybrid.", "CCSD(T)": "On restricted Hartree–Fock orbitals, in x2c-TZVPPall, plus MP2's change on going to x2c-QZVPPall with added diffuse functions. Hf to Hg instead have cc-pwCVTZ-PP and cc-pwCVQZ-PP, with core potentials. The valence is correlated, with any shells just under it, and the rest is frozen. It isn't extrapolated to a complete basis.", "thermal_terms": "An ideal gas at 1 bar, of rigid rotors with PBE0-D3(BJ)'s unscaled harmonic vibrations. The entropy of modes under about 100 cm⁻¹ is damped by Grimme's formula. Only one conformer counts, so entropies and free energies of floppy molecules are rough. All the methods share these terms, and the spin–orbit shift.", "charges_and_bond_orders": "Intrinsic charges and spin populations come from the DFT code's own form of intrinsic atomic orbitals, and bond orders are Wiberg–Mayer indices in similar orbitals.", "spin_orbit_coupling": "Its shift is that of self-consistent two-component PBE0, in a triple-zeta basis with spin–orbit core potentials on heavy atoms. A light degenerate radical has its first-order lowering instead, and a free F, Cl or Br atom has its hydride's shift plus that lowering (an atom's from the DFT code's built-in PBE atom)."}, "check_against_measurements": "This reaction counts as unchecked, as the check had too few cases like it. On 30 measured exchange enthalpies (nearly all the mean, per ligand, of replacing all of a centre's halides, methyls or hydrides with HF or water), ωB97M-V is off by a mean of 5 kJ/mol (11%), and passes the marks that were set beforehand.", "check_of_the_search": "Of 139 random reactions that were searched again, with 2.5 times the effort and other random starts, 0 of 263 species and 2 of 32 saddles came out over 4 kJ/mol lower. The largest fall in a barrier was 41 kJ/mol (13%). The reaction enthalpies moved by a mean of 0.1 kJ/mol (0.04%). That leaves out 1 whose repeat hadn't ended.", "products_less_reactants": {"enthalpy_at_298_K_kJ_per_mol": {"ωB97M-V": -144.3, "PBE0-D3(BJ)": -139.2, "r²SCAN-D4": -152.6, "ωB97M(2)": -145.8, "CCSD(T)": -140.6}, "agreement": "The 5 values agree on its sign. They span 13 kJ/mol, or 9% of ωB97M-V's.", "its_parts_kJ_per_mol": {"ωB97M-V electronic energy": -145.3, "spin–orbit shift": 0.0, "PBE0-D3(BJ) zero-point energy": 1.7, "heating to 298 K": -0.7}, "PBE0-D3(BJ)_entropy_at_298_K_J_per_mol_K": -7, "ωB97M-V_Gibbs_energy_at_1_bar_kJ_per_mol": {"298 K": -142, "500 K": -140, "700 K": -138}, "D3(BJ)_dispersion's_part_of_PBE0's_value_kJ_per_mol": 6.9}, "barrier": {"path": "One step, in the reactant's spin, in which one molecule of the co-reactant binds to the centre, and passes a hydrogen to the leaving ligand's donor atom. No other mechanism was searched, and one may be faster. Any complex of the two reactants isn't calculated here. Where a Lewis acid meets a base such as NH3 or H2O, the barrier from their complex can be higher by 100 kJ/mol or more.", "search": "It's the lowest found in 40 tries with the learned potential OrbMol-v2, refined in PBE0-D3(BJ). Only the potential's own saddle, which lies close by, was followed downhill to both sides.", "check_against_measurements": "This kind of step is unchecked, as the check had no such case. A check on 9 measured activation energies (of β-hydride elimination from alkyls of B, Al and Ga, and of the decay of SiH4, Si2H6 and GeH4) missed its marks, as only 5 gave a saddle in PBE0. With ωB97M-V added for such saddles, 9 of the same cases give one, and ωB97M-V is off by a mean of 10 kJ/mol (6.3%), and most on Si2H6, whose saddle lies under its products. Its changes between like molecules are 83% off, and too few are clear for a verdict.", "from_the_separate_reactants_to_the_saddle_without_tunnelling": {"enthalpy_at_298_K_kJ_per_mol": {"ωB97M-V": 42.5, "PBE0-D3(BJ)": 39.4, "r²SCAN-D4": 27.0, "ωB97M(2)": 44.5, "CCSD(T)": 46.2}, "agreement": "The 5 values agree on its sign. They span 19 kJ/mol, or 45% of ωB97M-V's.", "its_parts_kJ_per_mol": {"ωB97M-V electronic energy": 48.5, "spin–orbit shift": 0.0, "PBE0-D3(BJ) zero-point energy": 0.3, "heating to 298 K": -6.3}, "PBE0-D3(BJ)_entropy_at_298_K_J_per_mol_K": -170, "ωB97M-V_Gibbs_energy_at_1_bar_kJ_per_mol": {"298 K": 93, "500 K": 127, "700 K": 159}, "D3(BJ)_dispersion's_part_of_PBE0's_value_kJ_per_mol": -14.7}, "saddle_in_PBE0-D3(BJ)": {"imaginary_wavenumber_cm⁻¹": 992, "breaking": [{"bond": "O–H", "length_Å": 1.172, "order": 0.44}, {"bond": "Zr–C", "length_Å": 2.52, "order": 0.39}], "forming": [{"bond": "C–H", "length_Å": 1.439, "order": 0.38}, {"bond": "Zr–O", "length_Å": 2.345, "order": 0.35}], "moving_hydrogen's_intrinsic_charge_e": 0.3, "centre's_intrinsic_charge_e": 1.42, "atoms_Å": "Zr 0.000 0.000 0.000; C 2.463 -0.646 0.219; C 1.758 -1.533 1.069; C 1.851 -1.607 2.554; C 0.982 -2.366 0.237; C 1.187 -1.988 -1.101; C 2.117 -0.924 -1.113; H 3.172 0.100 0.543; H 0.873 -1.813 2.987; H 2.220 -0.670 2.975; H 2.537 -2.400 2.862; H 0.288 -3.115 0.583; H 0.714 -2.439 -1.961; H 2.480 -0.395 -1.981; C -0.547 2.458 -0.406; C 0.852 2.393 -0.249; C 1.875 2.730 -1.278; C 1.093 1.997 1.089; C -0.143 1.835 1.744; C -1.160 2.114 0.815; H -1.057 2.687 -1.329; H 1.548 2.404 -2.265; H 2.834 2.257 -1.057; H 2.045 3.809 -1.316; H 2.065 1.879 1.543; H -0.280 1.505 2.761; H -2.222 2.050 0.995; C -2.173 -0.644 -1.101; H -2.141 -1.688 -0.781; H -2.687 -0.626 -2.070; H -2.816 -0.092 -0.414; C -2.148 -0.723 2.249; O -1.009 -0.857 1.482; H -3.058 -0.903 1.662; H -2.238 0.279 2.694; H -2.141 -1.449 3.072; O -0.143 0.462 -2.295; H -1.109 -0.038 -1.856; H 0.265 -0.197 -2.858"}}, "rates": {"method": "Transition-state theory for this one path, with no tunnelling or recrossing, for a free precursor molecule in 100 Pa of the co-reactant. It's capped where the step or its reverse would outrun the collisions of hard spheres 5 Å across. Where the two bind by over about 90 kJ/mol, most of the precursor can be held as their complex, and reacts more slowly than this. It's the forward rate alone, in the high-pressure limit, so a small molecule at a reactor's pressure can be far slower, and a surface far faster. The rates aren't checked against measurements, and an error of 10 kJ/mol changes one 8-fold at 300 °C. The methods share their entropies, whose error can be tenfold too, and isn't in the spread.", "200 °C": {"log10_of_the_rate_per_s": {"ωB97M-V": -3.5, "PBE0-D3(BJ)": -3.1, "r²SCAN-D4": -1.8, "ωB97M(2)": -3.7, "CCSD(T)": -3.9}, "spread_across_methods_in_powers_of_ten": 2.1, "in_ωB97M-V": {"set_by": "the saddle", "ΔH_kJ_per_mol": 42, "log10_of_the_prefactor_of_exp(−ΔH/RT)_per_s": 1.2}}, "300 °C": {"log10_of_the_rate_per_s": {"ωB97M-V": -2.5, "PBE0-D3(BJ)": -2.3, "r²SCAN-D4": -1.1, "ωB97M(2)": -2.7, "CCSD(T)": -2.9}, "spread_across_methods_in_powers_of_ten": 1.7, "in_ωB97M-V": {"set_by": "the saddle", "ΔH_kJ_per_mol": 43, "log10_of_the_prefactor_of_exp(−ΔH/RT)_per_s": 1.4}}, "400 °C": {"log10_of_the_rate_per_s": {"ωB97M-V": -1.8, "PBE0-D3(BJ)": -1.6, "r²SCAN-D4": -0.6, "ωB97M(2)": -2.0, "CCSD(T)": -2.1}, "spread_across_methods_in_powers_of_ten": 1.5, "in_ωB97M-V": {"set_by": "the saddle", "ΔH_kJ_per_mol": 44, "log10_of_the_prefactor_of_exp(−ΔH/RT)_per_s": 1.5}}}, "species": [{"species": "Zr(MeCp)2Me(OMe)", "name": "methoxo(methyl)bis(methylcyclopentadienyl)zirconium", "formula": "C14H20OZr", "spin": "singlet", "starts_relaxed": {"by the learned potential": 32, "by DFT, until clearly higher": 2}, "in_PBE0-D3(BJ)": {"bonds_to_the_centre": [{"ligand": "MeCp", "count": 1, "binds": "by 5 of its 5 possible donor atoms", "distances_Å": {"Zr–C": [2.515, 2.541, 2.551, 2.553, 2.57]}, "sum_of_those_bonds'_orders": 1.12, "ligand's_intrinsic_charge_e": -0.31}, {"ligand": "MeCp", "count": 1, "binds": "by 5 of its 5 possible donor atoms", "distances_Å": {"Zr–C": [2.51, 2.522, 2.533, 2.543, 2.562]}, "sum_of_those_bonds'_orders": 1.15, "ligand's_intrinsic_charge_e": -0.29}, {"ligand": "Me", "count": 1, "distances_Å": {"Zr–C": 2.281}, "bond_order": 0.82, "relaxed_force_constant_N_per_m": 157, "ligand's_intrinsic_charge_e": -0.38}, {"ligand": "OMe", "count": 1, "distances_Å": {"Zr–O": 1.939}, "bond_order": 0.98, "relaxed_force_constant_N_per_m": 307, "ligand's_intrinsic_charge_e": -0.36}], "angles_degrees": {"C–Zr–MeCp": [103], "C–Zr–O": [98], "MeCp–Zr–MeCp": [130], "MeCp–Zr–O": [108, 109]}, "centre's_charge_e": {"intrinsic": 1.34, "Bader": 2.21}, "dipole_moment_D": 1.72, "highest_filled_level_eV": -6.19, "orbital_gap_eV": 5.75, "zero_point_energy_kJ_per_mol": 790.4, "entropy_at_298_K_J_per_mol_K": 577, "strongest_harmonic_infrared_bands_[cm⁻¹,km/mol]": [[807, 157], [821, 82], [1215, 386], [2982, 122], [3051, 101]], "atoms_Å": "Zr 0.000 0.000 0.000; C -1.431 -0.996 -1.813; C -2.045 -1.429 -0.616; C -3.398 -1.047 -0.125; C -1.136 -2.287 0.027; C 0.014 -2.426 -0.788; C -0.175 -1.641 -1.933; H -1.876 -0.330 -2.538; H -3.427 -1.022 0.964; H -4.147 -1.767 -0.466; H -3.692 -0.063 -0.493; H -1.287 -2.750 0.991; H 0.884 -3.021 -0.556; H 0.518 -1.530 -2.752; C 0.318 2.400 -0.744; C 1.297 2.195 0.251; C 1.376 2.875 1.575; C 2.206 1.238 -0.252; C 1.796 0.862 -1.546; C 0.619 1.578 -1.851; H -0.534 3.058 -0.658; H 2.086 3.707 1.542; H 1.710 2.190 2.356; H 0.408 3.277 1.873; H 3.069 0.859 0.273; H 2.295 0.152 -2.186; H 0.056 1.518 -2.769; C 1.390 -0.980 1.521; H 1.765 -0.230 2.225; H 0.830 -1.722 2.096; H 2.258 -1.485 1.087; C -2.056 1.685 1.907; O -1.277 0.758 1.247; H -1.771 1.747 2.964; H -3.118 1.415 1.863; H -1.949 2.688 1.473"}}, {"species": "H2O", "name": "water", "formula": "H2O", "smiles": "O", "spin": "singlet"}, {"species": "Zr(MeCp)2(OH)(OMe)", "name": "hydroxo(methoxo)bis(methylcyclopentadienyl)zirconium", "formula": "C13H18O2Zr", "spin": "singlet", "starts_relaxed": {"by the learned potential": 32, "by DFT, until clearly higher": 2}, "in_PBE0-D3(BJ)": {"bonds_to_the_centre": [{"ligand": "MeCp", "count": 1, "binds": "by 5 of its 5 possible donor atoms", "distances_Å": {"Zr–C": [2.513, 2.521, 2.542, 2.553, 2.607]}, "sum_of_those_bonds'_orders": 1.14, "ligand's_intrinsic_charge_e": -0.3}, {"ligand": "MeCp", "count": 1, "binds": "by 5 of its 5 possible donor atoms", "distances_Å": {"Zr–C": [2.537, 2.54, 2.549, 2.561, 2.596]}, "sum_of_those_bonds'_orders": 1.1, "ligand's_intrinsic_charge_e": -0.33}, {"ligand": "OH", "count": 1, "distances_Å": {"Zr–O": 1.997}, "bond_order": 0.89, "relaxed_force_constant_N_per_m": 257, "ligand's_intrinsic_charge_e": -0.43}, {"ligand": "OMe", "count": 1, "distances_Å": {"Zr–O": 1.957}, "bond_order": 0.92, "relaxed_force_constant_N_per_m": 264, "ligand's_intrinsic_charge_e": -0.39}], "angles_degrees": {"MeCp–Zr–MeCp": [129], "MeCp–Zr–O": [103, 105, 107], "O–Zr–O": [102]}, "centre's_charge_e": {"intrinsic": 1.45, "Bader": 2.34}, "dipole_moment_D": 0.96, "highest_filled_level_eV": -6.32, "orbital_gap_eV": 6.08, "zero_point_energy_kJ_per_mol": 731.3, "entropy_at_298_K_J_per_mol_K": 573, "strongest_harmonic_infrared_bands_[cm⁻¹,km/mol]": [[541, 228], [812, 192], [1204, 348], [2978, 134], [3049, 105]], "atoms_Å": "Zr 0.000 0.000 0.000; C 1.954 -0.232 1.609; C 1.233 0.862 2.129; C 1.708 2.268 2.231; C -0.030 0.374 2.525; C -0.066 -1.021 2.304; C 1.160 -1.399 1.735; H 2.961 -0.185 1.222; H 1.634 2.626 3.260; H 2.749 2.350 1.919; H 1.113 2.919 1.588; H -0.832 0.972 2.934; H -0.901 -1.676 2.507; H 1.450 -2.399 1.452; C -0.047 -0.220 -2.551; C -0.589 -1.434 -2.083; C -1.978 -1.922 -2.297; C 0.431 -2.095 -1.369; C 1.615 -1.317 -1.447; C 1.317 -0.158 -2.177; H -0.588 0.528 -3.113; H -2.698 -1.113 -2.180; H -2.234 -2.702 -1.580; H -2.087 -2.338 -3.302; H 0.331 -3.054 -0.882; H 2.571 -1.570 -1.017; H 1.997 0.653 -2.384; O 0.213 1.962 -0.308; H 0.104 2.367 -1.166; C -3.082 -0.141 0.920; O -1.944 -0.173 0.138; H -3.803 -0.899 0.591; H -2.860 -0.330 1.980; H -3.572 0.838 0.856"}}, {"species": "CH4", "name": "methane", "formula": "CH4", "smiles": "C", "spin": "singlet"}], "run_times": ["search over shapes, conformers and spins, with the learned potential OrbMol-v2, 4 runs (3 to 36 atoms): 13 to 358 s each on 4 vCPUs (AMD EPYC).", "PBE0-D3(BJ) relaxations and vibrations, in the DFT code, 2 runs (34 to 36 atoms): 672 to 677 s each on 16 vCPUs (AMD EPYC).", "single points in four functionals, with PBE0's charges and bond orders, in the DFT code, 3 runs (34 to 39 atoms): 278 to 411 s each on 16 vCPUs (AMD EPYC).", "PBE0-D3(BJ) relaxations and vibrations, in the DFT code, 2 runs (3 to 5 atoms): 7 s each on 4 vCPUs (AMD EPYC).", "single points in four functionals, with PBE0's charges and bond orders, in the DFT code, 2 runs (3 to 5 atoms): 13 to 14 s each on 4 vCPUs (AMD EPYC).", "PBE0 single points without and with spin–orbit coupling, in the DFT code, 3 runs (34 to 39 atoms): 44 to 50 s each on 16 vCPUs (AMD EPYC).", "CCSD(T) in a triple-zeta basis, and MP2 in a quadruple-zeta one, in the DFT code, 2 runs (36 to 39 atoms): 147 to 214 s each on one H100.", "PBE0 single points without and with spin–orbit coupling, in the DFT code, 2 runs (3 to 5 atoms): 3 s each on 4 vCPUs (AMD EPYC).", "CCSD(T) in a triple-zeta basis, and MP2 in a quadruple-zeta one, in the DFT code, 2 runs (3 to 5 atoms): 3 to 5 s each on 4 vCPUs (AMD EPYC).", "CCSD(T) in a triple-zeta basis, and MP2 in a quadruple-zeta one, in the DFT code (34 atoms): 89 s on one H200.", "search for the saddle point, with the learned potential OrbMol-v2 (39 atoms): 1,910 s on 4 vCPUs (AMD EPYC).", "PBE0-D3(BJ) saddle search and vibrations, in the DFT code (39 atoms): 549 s on 16 vCPUs (AMD EPYC)."]}